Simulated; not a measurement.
{"series": "Core levels after adsorption of tBuNH2 on bare silicides and aluminides", "what_changes": "the compound", "about": "These values are gathered from the members' own records, and the series may have further members that aren't given here. A pair of members is compared in the methods that have both. The methods disagree on it if two put it in opposite orders, each by more than any stated margin, and it's otherwise too close to tell if one is within that margin. Signs are counted likewise. A percentage is null where the mean size is within the margin. Agreement between methods doesn't show that they're right.", "quantities": [{"quantity": "N 1s binding energy from the Fermi level, in eV", "methods_and_checks": ["Plane-wave PAW DFT in VASP 6.6.1, as the difference of total energies with and without a core hole, corrected on a surface for the hole's periodic images. Each functional takes the same structure, which r²SCAN+rVV10 in our DFT code relaxed, mostly from a learned potential's proposal. Each element's binding energies are tied to one measured line, so the functionals' agreement on their size shows little, and it's their changes between members that test them. The runs have a frozen core, and on our test molecules r²SCAN's 2p shifts of Al, Si, P and S were on average 6 to 7% larger than all-electron PySCF's, by up to 0.6 eV, and some metals' were off by as large a share or more. A small shift whose initial- and final-state parts nearly cancel can be off by a larger one. A member with unlike atoms of an element gives the sort that its note names. Unless the quantity names an element, that atom can be of another element from one member to the next, as the one that binds comes first. Outside metals each face has its own zero, its vacuum level, so a change of binding energy between faces includes that of their potentials, and spectra wouldn't show it as it stands. Members can differ in their site and coverage, and their own records have the known errors."], "members": [{"member": "bare CoSi₂(111), ending in a Si–Co–Si trilayer", "note": "1s of N in tBuNH2, bonded to 2 H and C, and to Si of the surface; its sort is unchecked against measurements", "r²SCAN": 400.24, "RPBE": 400.26, "PBEsol": 400.24}, {"member": "bare NiSi(010), in the setting Pnma, whose b is the shortest axis", "note": "1s of N in tBuNH2, bonded to 2 H and C, and to Si of the surface; its sort is unchecked against measurements", "r²SCAN": 400.61, "RPBE": 400.59, "PBEsol": 400.56}, {"member": "bare NiAl(110)", "note": "1s of N in tBuNH2, bonded to 2 H and C, and to Al of the surface; its sort is unchecked against measurements", "r²SCAN": 399.86, "RPBE": 399.87, "PBEsol": 399.86}, {"member": "bare RuAl(110)", "note": "1s of N in tBuNH2, bonded to 2 H and C, and to Ru of the surface; its sort is unchecked against measurements", "r²SCAN": 399.73, "RPBE": 399.76, "PBEsol": 399.78}], "agreement": {"margin": 0.1, "all methods": {"on_each_member's_sign": {"agree": 4, "disagree": 0}, "on_each_pair's_order": {"agree": 5, "disagree": 0, "too_close_to_tell": 1}}, "RPBE against r²SCAN": {"on_each_member's_sign": {"agree": 4, "disagree": 0}, "on_each_pair's_order": {"agree": 6, "disagree": 0}, "mean_difference": 0.01, "mean_absolute_difference_as_percent_of_the_mean_size": 0.0, "mean_absolute_difference_in_changes_between_members_as_percent_of_their_mean_size": 5.3}, "PBEsol against r²SCAN": {"on_each_member's_sign": {"agree": 4, "disagree": 0}, "on_each_pair's_order": {"agree": 5, "disagree": 0, "too_close_to_tell": 1}, "mean_difference": 0.0, "mean_absolute_difference_as_percent_of_the_mean_size": 0.0, "mean_absolute_difference_in_changes_between_members_as_percent_of_their_mean_size": 9.9}}}, {"quantity": "shift from free tBuNH2's N bonded to 2 H and C, in eV", "methods_and_checks": ["Plane-wave PAW DFT in VASP 6.6.1, as the difference of total energies with and without a core hole, corrected on a surface for the hole's periodic images. Each functional takes the same structure, which r²SCAN+rVV10 in our DFT code relaxed, mostly from a learned potential's proposal. Each element's binding energies are tied to one measured line, so the functionals' agreement on their size shows little, and it's their changes between members that test them. The runs have a frozen core, and on our test molecules r²SCAN's 2p shifts of Al, Si, P and S were on average 6 to 7% larger than all-electron PySCF's, by up to 0.6 eV, and some metals' were off by as large a share or more. A small shift whose initial- and final-state parts nearly cancel can be off by a larger one. A member with unlike atoms of an element gives the sort that its note names. Unless the quantity names an element, that atom can be of another element from one member to the next, as the one that binds comes first. Outside metals each face has its own zero, its vacuum level, so a change of binding energy between faces includes that of their potentials, and spectra wouldn't show it as it stands. Members can differ in their site and coverage, and their own records have the known errors."], "members": [{"member": "bare CoSi₂(111), ending in a Si–Co–Si trilayer", "note": "1s of N in tBuNH2, bonded to 2 H and C, and to Si of the surface; counted from free tBuNH2's N bonded to 2 H and C; its sort is unchecked against measurements", "r²SCAN": 1.0, "RPBE": 0.83, "PBEsol": 0.86}, {"member": "bare NiSi(010), in the setting Pnma, whose b is the shortest axis", "note": "1s of N in tBuNH2, bonded to 2 H and C, and to Si of the surface; counted from free tBuNH2's N bonded to 2 H and C; its sort is unchecked against measurements", "r²SCAN": 0.8, "RPBE": 0.64, "PBEsol": 0.72}, {"member": "bare NiAl(110)", "note": "1s of N in tBuNH2, bonded to 2 H and C, and to Al of the surface; counted from free tBuNH2's N bonded to 2 H and C; its sort is unchecked against measurements", "r²SCAN": 0.16, "RPBE": 0.0, "PBEsol": 0.09}, {"member": "bare RuAl(110)", "note": "1s of N in tBuNH2, bonded to 2 H and C, and to Ru of the surface; counted from free tBuNH2's N bonded to 2 H and C; its sort is unchecked against measurements", "r²SCAN": -0.05, "RPBE": -0.15, "PBEsol": 0.0}], "agreement": {"margin": 0.1, "all methods": {"on_each_member's_sign": {"agree": 2, "disagree": 0, "too_close_to_tell": 2}, "on_each_pair's_order": {"agree": 5, "disagree": 0, "too_close_to_tell": 1}}, "RPBE against r²SCAN": {"on_each_member's_sign": {"agree": 2, "disagree": 0, "too_close_to_tell": 2}, "on_each_pair's_order": {"agree": 6, "disagree": 0}, "mean_difference": -0.148, "mean_absolute_difference_as_percent_of_the_mean_size": 29.4, "mean_absolute_difference_in_changes_between_members_as_percent_of_their_mean_size": 5.5}, "PBEsol against r²SCAN": {"on_each_member's_sign": {"agree": 2, "disagree": 0, "too_close_to_tell": 2}, "on_each_pair's_order": {"agree": 5, "disagree": 0, "too_close_to_tell": 1}, "mean_difference": -0.06, "mean_absolute_difference_as_percent_of_the_mean_size": 16.9, "mean_absolute_difference_in_changes_between_members_as_percent_of_their_mean_size": 15.3}}}, {"quantity": "C 1s binding energy from the Fermi level, in eV", "methods_and_checks": ["Plane-wave PAW DFT in VASP 6.6.1, as the difference of total energies with and without a core hole, corrected on a surface for the hole's periodic images. Each functional takes the same structure, which r²SCAN+rVV10 in our DFT code relaxed, mostly from a learned potential's proposal. Each element's binding energies are tied to one measured line, so the functionals' agreement on their size shows little, and it's their changes between members that test them. The runs have a frozen core, and on our test molecules r²SCAN's 2p shifts of Al, Si, P and S were on average 6 to 7% larger than all-electron PySCF's, by up to 0.6 eV, and some metals' were off by as large a share or more. A small shift whose initial- and final-state parts nearly cancel can be off by a larger one. A member with unlike atoms of an element gives the sort that its note names. Unless the quantity names an element, that atom can be of another element from one member to the next, as the one that binds comes first. Outside metals each face has its own zero, its vacuum level, so a change of binding energy between faces includes that of their potentials, and spectra wouldn't show it as it stands. Members can differ in their site and coverage, and their own records have the known errors."], "members": [{"member": "bare CoSi₂(111), ending in a Si–Co–Si trilayer", "note": "1s of C in tBuNH2, bonded to 3 C and N; its sort is unchecked against measurements", "r²SCAN": 286.59, "RPBE": 286.62, "PBEsol": 286.66}, {"member": "bare NiSi(010), in the setting Pnma, whose b is the shortest axis", "note": "1s of C in tBuNH2, bonded to N and 3 C; its own record has a doubt; its sort is unchecked against measurements. With a hole in every cell the work function is under 2 eV, so the species probably draws too many electrons.", "r²SCAN": 287.03, "RPBE": 287.01, "PBEsol": 287.03}, {"member": "bare NiAl(110)", "note": "1s of C in tBuNH2, bonded to N and 3 C; its own record has a doubt; its sort is unchecked against measurements. With a hole in every cell the work function is under 2 eV, so the species probably draws too many electrons.", "r²SCAN": 286.72, "RPBE": 286.72, "PBEsol": 286.76}, {"member": "bare RuAl(110)", "note": "1s of C in tBuNH2, bonded to N and 3 C; its own record has a doubt; its sort is unchecked against measurements. With a hole in every cell the work function is under 2 eV, so the species probably draws too many electrons.", "r²SCAN": 286.55, "RPBE": 286.55, "PBEsol": 286.6}], "agreement": {"margin": 0.1, "all methods": {"on_each_member's_sign": {"agree": 4, "disagree": 0}, "on_each_pair's_order": {"agree": 4, "disagree": 0, "too_close_to_tell": 2}}, "RPBE against r²SCAN": {"on_each_member's_sign": {"agree": 4, "disagree": 0}, "on_each_pair's_order": {"agree": 4, "disagree": 0, "too_close_to_tell": 2}, "mean_difference": 0.0025, "mean_absolute_difference_as_percent_of_the_mean_size": 0.0, "mean_absolute_difference_in_changes_between_members_as_percent_of_their_mean_size": 9.6}, "PBEsol against r²SCAN": {"on_each_member's_sign": {"agree": 4, "disagree": 0}, "on_each_pair's_order": {"agree": 4, "disagree": 0, "too_close_to_tell": 2}, "mean_difference": 0.04, "mean_absolute_difference_as_percent_of_the_mean_size": 0.0, "mean_absolute_difference_in_changes_between_members_as_percent_of_their_mean_size": 14.0}}}, {"quantity": "shift from free tBuNH2's C bonded to N and 3 C, in eV", "methods_and_checks": ["Plane-wave PAW DFT in VASP 6.6.1, as the difference of total energies with and without a core hole, corrected on a surface for the hole's periodic images. Each functional takes the same structure, which r²SCAN+rVV10 in our DFT code relaxed, mostly from a learned potential's proposal. Each element's binding energies are tied to one measured line, so the functionals' agreement on their size shows little, and it's their changes between members that test them. The runs have a frozen core, and on our test molecules r²SCAN's 2p shifts of Al, Si, P and S were on average 6 to 7% larger than all-electron PySCF's, by up to 0.6 eV, and some metals' were off by as large a share or more. A small shift whose initial- and final-state parts nearly cancel can be off by a larger one. A member with unlike atoms of an element gives the sort that its note names. Unless the quantity names an element, that atom can be of another element from one member to the next, as the one that binds comes first. Outside metals each face has its own zero, its vacuum level, so a change of binding energy between faces includes that of their potentials, and spectra wouldn't show it as it stands. Members can differ in their site and coverage, and their own records have the known errors."], "members": [{"member": "bare CoSi₂(111), ending in a Si–Co–Si trilayer", "note": "1s of C in tBuNH2, bonded to 3 C and N; counted from free tBuNH2's C bonded to N and 3 C; its sort is unchecked against measurements", "r²SCAN": 0.4, "RPBE": 0.24, "PBEsol": 0.25}, {"member": "bare NiSi(010), in the setting Pnma, whose b is the shortest axis", "note": "1s of C in tBuNH2, bonded to N and 3 C; counted from free tBuNH2's C bonded to N and 3 C; its own record has a doubt; its sort is unchecked against measurements. With a hole in every cell the work function is under 2 eV, so the species probably draws too many electrons.", "r²SCAN": 0.27, "RPBE": 0.12, "PBEsol": 0.16}, {"member": "bare NiAl(110)", "note": "1s of C in tBuNH2, bonded to N and 3 C; counted from free tBuNH2's C bonded to N and 3 C; its own record has a doubt; its sort is unchecked against measurements. With a hole in every cell the work function is under 2 eV, so the species probably draws too many electrons.", "r²SCAN": 0.06, "RPBE": -0.1, "PBEsol": -0.04}, {"member": "bare RuAl(110)", "note": "1s of C in tBuNH2, bonded to N and 3 C; counted from free tBuNH2's C bonded to N and 3 C; its own record has a doubt; its sort is unchecked against measurements. With a hole in every cell the work function is under 2 eV, so the species probably draws too many electrons.", "r²SCAN": -0.18, "RPBE": -0.3, "PBEsol": -0.21}], "agreement": {"margin": 0.1, "all methods": {"on_each_member's_sign": {"agree": 3, "disagree": 0, "too_close_to_tell": 1}, "on_each_pair's_order": {"agree": 5, "disagree": 0, "too_close_to_tell": 1}}, "RPBE against r²SCAN": {"on_each_member's_sign": {"agree": 3, "disagree": 0, "too_close_to_tell": 1}, "on_each_pair's_order": {"agree": 6, "disagree": 0}, "mean_difference": -0.148, "mean_absolute_difference_as_percent_of_the_mean_size": 64.8, "mean_absolute_difference_in_changes_between_members_as_percent_of_their_mean_size": 6.7}, "PBEsol against r²SCAN": {"on_each_member's_sign": {"agree": 3, "disagree": 0, "too_close_to_tell": 1}, "on_each_pair's_order": {"agree": 5, "disagree": 0, "too_close_to_tell": 1}, "mean_difference": -0.0975, "mean_absolute_difference_as_percent_of_the_mean_size": 42.9, "mean_absolute_difference_in_changes_between_members_as_percent_of_their_mean_size": 19.0}}}, {"quantity": "shift from free tBuNH2's C bonded to 3 H and C, in eV", "methods_and_checks": ["Plane-wave PAW DFT in VASP 6.6.1, as the difference of total energies with and without a core hole, corrected on a surface for the hole's periodic images. Each functional takes the same structure, which r²SCAN+rVV10 in our DFT code relaxed, mostly from a learned potential's proposal. Each element's binding energies are tied to one measured line, so the functionals' agreement on their size shows little, and it's their changes between members that test them. The runs have a frozen core, and on our test molecules r²SCAN's 2p shifts of Al, Si, P and S were on average 6 to 7% larger than all-electron PySCF's, by up to 0.6 eV, and some metals' were off by as large a share or more. A small shift whose initial- and final-state parts nearly cancel can be off by a larger one. A member with unlike atoms of an element gives the sort that its note names. Unless the quantity names an element, that atom can be of another element from one member to the next, as the one that binds comes first. Outside metals each face has its own zero, its vacuum level, so a change of binding energy between faces includes that of their potentials, and spectra wouldn't show it as it stands. Members can differ in their site and coverage, and their own records have the known errors."], "members": [{"member": "bare CoSi₂(111), ending in a Si–Co–Si trilayer", "note": "1s of C in tBuNH2, bonded to 3 H and C; counted from free tBuNH2's C bonded to 3 H and C; its own record has a doubt; its sort is unchecked against measurements. With a hole in every cell the work function is under 2 eV, so the species probably draws too many electrons.", "r²SCAN": -0.09, "RPBE": -0.21, "PBEsol": -0.22}, {"member": "bare NiSi(010), in the setting Pnma, whose b is the shortest axis", "note": "1s of C in tBuNH2, bonded to 3 H and C; counted from free tBuNH2's C bonded to 3 H and C; its sort is unchecked against measurements", "r²SCAN": -0.51, "RPBE": -0.66, "PBEsol": -0.61}, {"member": "bare NiAl(110)", "note": "1s of C in tBuNH2, bonded to 3 H and C; counted from free tBuNH2's C bonded to 3 H and C; its own record has a doubt; its sort is unchecked against measurements. With a hole in every cell the work function is under 2 eV, so the species probably draws too many electrons.", "r²SCAN": -0.42, "RPBE": -0.56, "PBEsol": -0.52}, {"member": "bare RuAl(110)", "note": "1s of C in tBuNH2, bonded to 3 H and C; counted from free tBuNH2's C bonded to 3 H and C; its sort is unchecked against measurements", "r²SCAN": -0.86, "RPBE": -1.0, "PBEsol": -0.9}], "agreement": {"margin": 0.1, "all methods": {"on_each_member's_sign": {"agree": 3, "disagree": 0, "too_close_to_tell": 1}, "on_each_pair's_order": {"agree": 5, "disagree": 0, "too_close_to_tell": 1}}, "RPBE against r²SCAN": {"on_each_member's_sign": {"agree": 3, "disagree": 0, "too_close_to_tell": 1}, "on_each_pair's_order": {"agree": 5, "disagree": 0, "too_close_to_tell": 1}, "mean_difference": -0.138, "mean_absolute_difference_as_percent_of_the_mean_size": 29.3, "mean_absolute_difference_in_changes_between_members_as_percent_of_their_mean_size": 3.8}, "PBEsol against r²SCAN": {"on_each_member's_sign": {"agree": 3, "disagree": 0, "too_close_to_tell": 1}, "on_each_pair's_order": {"agree": 5, "disagree": 0, "too_close_to_tell": 1}, "mean_difference": -0.0925, "mean_absolute_difference_as_percent_of_the_mean_size": 19.7, "mean_absolute_difference_in_changes_between_members_as_percent_of_their_mean_size": 11.2}}}, {"quantity": "shift from the substrate's own line, of a surface atom that the species has changed, in eV", "methods_and_checks": ["Plane-wave PAW DFT in VASP 6.6.1, as the difference of total energies with and without a core hole, corrected on a surface for the hole's periodic images. Each functional takes the same structure, which r²SCAN+rVV10 in our DFT code relaxed, mostly from a learned potential's proposal. Each element's binding energies are tied to one measured line, so the functionals' agreement on their size shows little, and it's their changes between members that test them. The runs have a frozen core, and on our test molecules r²SCAN's 2p shifts of Al, Si, P and S were on average 6 to 7% larger than all-electron PySCF's, by up to 0.6 eV, and some metals' were off by as large a share or more. A small shift whose initial- and final-state parts nearly cancel can be off by a larger one. A member with unlike atoms of an element gives the sort that its note names. Unless the quantity names an element, that atom can be of another element from one member to the next, as the one that binds comes first. Outside metals each face has its own zero, its vacuum level, so a change of binding energy between faces includes that of their potentials, and spectra wouldn't show it as it stands. Members can differ in their site and coverage, and their own records have the known errors."], "members": [{"member": "bare CoSi₂(111), ending in a Si–Co–Si trilayer", "note": "2p3/2 of surface Si bonded to 3 Co and 3 Si, and to N of the species; its sort is unchecked against measurements", "r²SCAN": 0.11, "RPBE": 0.08, "PBEsol": 0.09}, {"member": "bare NiSi(010), in the setting Pnma, whose b is the shortest axis", "note": "2p3/2 of surface Si bonded to 4 Ni and Si, and to N of the species; its sort is unchecked against measurements", "r²SCAN": 0.28, "RPBE": 0.23, "PBEsol": 0.24}, {"member": "bare NiAl(110)", "note": "2p3/2 of surface Al bonded to 6 Ni and 2 Al, and to N of the species; its sort is unchecked against measurements", "r²SCAN": 0.37, "RPBE": 0.36, "PBEsol": 0.37}, {"member": "bare RuAl(110)", "note": "3d5/2 of surface Ru bonded to 6 Al and 4 Ru, and to N of the species; its sort is unchecked against measurements", "r²SCAN": 0.2, "RPBE": 0.17, "PBEsol": 0.19}], "agreement": {"margin": 0.1, "all methods": {"on_each_member's_sign": {"agree": 3, "disagree": 0, "too_close_to_tell": 1}, "on_each_pair's_order": {"agree": 3, "disagree": 0, "too_close_to_tell": 3}}, "RPBE against r²SCAN": {"on_each_member's_sign": {"agree": 3, "disagree": 0, "too_close_to_tell": 1}, "on_each_pair's_order": {"agree": 3, "disagree": 0, "too_close_to_tell": 3}, "mean_difference": -0.03, "mean_absolute_difference_as_percent_of_the_mean_size": 12.5, "mean_absolute_difference_in_changes_between_members_as_percent_of_their_mean_size": 14.0}, "PBEsol against r²SCAN": {"on_each_member's_sign": {"agree": 3, "disagree": 0, "too_close_to_tell": 1}, "on_each_pair's_order": {"agree": 3, "disagree": 0, "too_close_to_tell": 3}, "mean_difference": -0.0175, "mean_absolute_difference_as_percent_of_the_mean_size": 7.3, "mean_absolute_difference_in_changes_between_members_as_percent_of_their_mean_size": 15.1}}}]}